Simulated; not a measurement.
{"formula": "Y4Pt3Cu", "space_group": "Pm", "property": "plasma frequency and Fermi velocity", "method": {"name": "r²SCAN", "program": "The DFT code and BoltzTraP2 26.3.1", "known_error": "In our tests on 28 metals, its plasma frequencies missed the measured ones by 13% in the median and were mostly too high, most of all in the magnets Fe and FeSn, at 1.7 and 2.6 times the measured."}, "notes": ["BoltzTraP2 interpolated the bands from 872 irreducible k-points. The sums over the Fermi surface are at 300 K, without spin–orbit coupling. The plasma frequency is Drude's, unscreened. All electrons are taken to have one mean free path λ, which isn't calculated. Correlations that make electrons heavier are left out."], "values": {"plasma_frequency_eV": 3.37, "rms_fermi_velocity_1e5_m_per_s": 3.95, "resistivity_times_mean_free_path_1e-16_ohm_m2": 18.1, "lowest_plasma_frequency_eV": 2.71, "highest_plasma_frequency_eV": 3.75, "resistivity_times_mean_free_path_along_best_axis_1e-16_ohm_m2": 14.9, "resistivity_times_mean_free_path_along_worst_axis_1e-16_ohm_m2": 27.2}, "structure": {"cell": {"a": 5.54, "b": 4.479, "c": 7.09, "beta": 90.33}, "sites": [["Y", "1a", 0, 0, 0], ["Y", "1a", 0.225, 0, 0.4887], ["Y", "1b", 0.502, 0.5, 0.8615], ["Y", "1b", 0.7154, 0.5, 0.359], ["Pt", "1a", 0.514, 0, 0.1306], ["Pt", "1a", 0.7315, 0, 0.644], ["Pt", "1b", 0.2007, 0.5, 0.2214], ["Cu", "1b", 0.9941, 0.5, 0.7122]], "relaxed_in": "r²SCAN", "starting_structure": "a calculated one, made by putting other elements into a structure from the Materials Project or the Crystallography Open Database and relaxing it with the learned potential PET-OMat"}, "ground_state": {"method": "r²SCAN", "program": "dft", "energy_above_hull_meV_per_atom": 0, "magnetic_order": "none"}, "notes_on_the_results": {"notes": ["The plasma frequency is 3.75 eV along c, 3.57 along b and 2.71 along a, with a root mean square of 3.37. On their own k-mesh, these sums have 0.62 states per eV and atom at the Fermi level.", "The resistivity times λ is 14.9 × 10⁻¹⁶ Ω m² along c, 16.2 along b and 27.2 along a, with a harmonic mean of 18.1."]}, "run_times": {"this_property": ["r²SCAN single point with band energies, 5 runs (8 atoms, 240 k-points): from 16 s (bands at 124 k-points) to 36 s (bands at 872 k-points) on 16 vCPUs (AMD EPYC), summing to 1.8 min.", "BoltzTraP2, band interpolation and Boltzmann transport, 3 runs (8 atoms, 5 bands): from 3 s (124 irreducible k-points) to 5 s (872 irreducible k-points) on 4 vCPUs (AMD EPYC), summing to 12 s.", "Together these used 29 vCPU-minutes."]}}